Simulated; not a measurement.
{"formula": "RuAl2", "space_group": "Fddd", "property": "barrier to an atom's migration", "of": {"atom": "Al", "mechanism": "interstitial", "path": "the easiest that leads in all three directions"}, "method": {"name": "r²SCAN in a supercell, on paths from nudged elastic bands in the learned potential PET-MAD", "program": "The DFT code, with UPET 0.3.1 and ASE 3.30 for the paths", "known_error": "For insulators' own interstitials we have compared only four barriers with measurements, and plain r²SCAN was 0.2 to 0.4 eV too low for F in three fluorites, and 0.06 for Ag in AgBr."}, "notes": ["The barrier is the least energy, above the lowest form of one isolated interstitial, at which the hops that were found join into one network in three directions. The energy to make the interstitial, its binding to other defects, and zero-point motion are left out.", "The supercell has 48 atoms and repeats every 9.3 Å, with the crystal's lattice held. The supercell is neutral, but its interstitial may pass charge to the crystal's bands, and a real one may be charged.", "The potential's own values, the hops' lengths and the size corrections come from structures that the learned potential PET-MAD relaxed and DFT didn't. The potential was trained on r²SCAN.", "Each energy has its own size correction, for the strain between the defect and its periodic copies, which the potential finds in a cell of 288 atoms.", "For such a defect a potential can be much farther from DFT than for a simple ion in a salt.", "Fixed settings of the search for hops, unless a run says otherwise: BFGS relaxes the defect's forms to 0.015 eV/Å or for 150 steps, whichever comes first. A band starts with 5 to 9 images between its ends, and has springs of 1 eV/Å² and the improved tangent. FIRE moves it to 0.3 eV/Å or for 25 steps, and then, with its top image climbing and looser limits for the others, to 0.04 eV/Å or for 80 steps. A band that passes a resting place is split there. A top image that hasn't settled is then moved on its own, by BFGS. A hop is given up if its ends relax to other places, if over 0.12 eV/Å is left on its top image, or if an atom jumps over 2.2 Å between images. In a larger cell BFGS relaxes each form and saddle to 0.01 eV/Å or for 110 steps, with a saddle kept from moving along its band. Any band still running 120 minutes into the search is stopped, and so is any relaxation at 180 minutes.", "Fixed settings of DFT's correction of a hop: it takes up to 10 quasi-Newton steps, which start from the potential's force constants and move no atom over 0.2 Å. They end once the next is predicted to change the energy by under 0.02 eV, or 0.06 after the last that is allowed, and that change is added. A saddle whose first forces reach 0.15 eV/Å (rms) is also tested by a step off it, if any step is left.", "The remaining notes are on the crystal's structure and ground state.", "In an intermetallic compound, boride, carbide or silicide of a transition metal, the gap in r²SCAN can be too wide as well as too narrow."], "caution": "Some of these results are doubtful; see the notes after them.", "structure": {"origin_choice": 2, "cell": {"a": 4.707, "b": 7.979, "c": 8.783}, "sites": [["Ru", "8a", 0.125, 0.125, 0.125], ["Al", "16f", 0.125, 0.454, 0.125]], "relaxed_in": "r²SCAN", "starting_structure": "a calculated one from the Materials Project"}, "values": {"barrier_in_all_three_directions_eV": 0.42, "hops_calculated_in_DFT": [{"between": "two like interstitial sites", "atoms_move_by_Å": [1.82, 1.66], "saddle_above_the_lowest_form_eV": 0.42}], "neighbours_of_the_atom_that_moves_farthest": {"at_the_limiting_saddle": "4 Al at 2.22 to 2.37 Å and 3 Ru at 2.32 to 2.64 Å", "nearest_other_atom_there": "Ru at 2.82 Å"}, "size_correction_in_the_barrier_eV": -0.07, "by_the_learned_potential_alone": {"barrier_in_all_three_directions_eV": 0.25, "energies_along_the_limiting_hop_without_size_correction_eV": [0.0, 0.1, 0.26, 0.31, 0.2, 0.07, 0.01], "limiting_hop_bows_by_Å": 0.1}}, "ground_state": {"method": "r²SCAN", "program": "dft", "energy_above_hull_meV_per_atom": 0, "magnetic_order": "none"}, "notes_on_the_results": {"notes": ["The barrier in all three directions came out 0.06 eV below that of the easiest path, which can't be so. The two calculations differ in their size corrections or in the hops that they took to DFT, and both are that unsure.", "As the potential relaxes it, without DFT, the interstitial is at (0.62, 0.12, 0.02), with 4 Al at 2.24 to 2.27 Å and 4 Ru at 2.49 to 2.54 Å.", "The supercell's net moment is 0.9 μB with the interstitial at rest, and 2.1 at the saddle. Each was started from one pattern of spins, and other states of the spins or orbitals, which weren't searched, could shift the barrier.", "On the potential's interstitial and saddle, r²SCAN found forces of 0.14 eV/Å (rms). Relaxing them in r²SCAN moved atoms by up to 0.27 Å. That took 3 steps for the interstitial and 1 step for the saddle.", "The easiest path takes 0.48 eV without a size correction, by a calculation that rests partly on structures which only the potential relaxed.", "In the supercell the potential has 0.22 eV for the saddle that limits its own easiest path, and on the same structures, with no atom moved, a second potential, PET-OMat, has 0.27 eV.", "The search follows a limited number of forms and hops, and can miss a lower path. Of 6 candidate hops, 5 were followed to a saddle, and 3 of those proved to be several hops in a row."]}, "run_times": {"this_property": ["The learned potential PET-MAD, relaxations and nudged elastic bands for an interstitial's hops (49 atoms, at least 5 paths, minima and saddles relaxed again with 289 atoms): 16 min on 16 vCPUs (AMD EPYC).", "The learned potential PET-MAD, finite-difference Hessian to precondition DFT's steps, 2 runs (49 atoms): 31 to 36 s each on 4 vCPUs (AMD EPYC).", "r²SCAN single point, 6 runs (49 atoms, 9 k-points, spin-polarised): 13 to 57 s each on 16 vCPUs, summing to 2.4 min.", "Together these used 5.0 vCPU-hours."]}}